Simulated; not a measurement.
{"formula": "Sr2Ir2O7", "space_group": "Imma", "property": "electric field gradients and quadrupole couplings", "method": {"name": "r²SCAN", "program": "dft", "known_error": "These runs use the DFT code's usual PAW data, as the ground state did."}, "notes": ["The gradients are for atoms at rest. Vzz is the tensor's principal value of largest size. A coupling is the size of eQVzz/h, for the isotope's tabulated quadrupole moment Q (Stone, IAEA, INDC(NDS)-0833, 2021). A site's number counts its element's sites in the structure's order.", "Spin–orbit coupling is left out, which can move the gradients at and beside Ir. In our tests it moved some heavy elements' by next to nothing, and Bi's in Bi₂Se₃ by over half.", "The gradients are those of the magnetic state, whose order, uneven filling of the orbitals or slight distortion can give a site a gradient or an asymmetry that the structure's symmetry forbids. Where it makes a site's atoms differ, the largest is given. An NQR line leaves out the hyperfine field of that order, which would split it.", "The gradient at Ir depends on how its open d shell is filled, which spin–orbit coupling, left out here, can change. In our tests on four salts of Fe with nearly degenerate d orbitals, the splittings were mostly 1.6 to 3 times too large.", "The remaining notes are on the crystal's structure and ground state.", "Without a U, r²SCAN can turn an insulating oxide or halide with moments into a metal.", "The magnetic orders were compared without spin–orbit coupling, which is strong on Ir, and can change which is lowest.", "r²SCAN can give a metal moments that are too large, or that the real one lacks, and can choose the wrong order."], "caution": "Some of these results are doubtful; see the notes after them.", "structure": {"cell": {"a": 7.356, "b": 10.234, "c": 7.593}, "sites": [["Sr", "4a", 0, 0, 0], ["Sr", "4c", 0.25, 0.25, 0.25], ["Ir", "4b", 0, 0, 0.5], ["Ir", "4d", 0.25, 0.25, 0.75], ["O", "4e", 0, 0.25, 0.8521], ["O", "8h", 0, 0.0928, 0.2827], ["O", "16j", 0.2028, 0.1174, 0.569]], "relaxed_in": "r²SCAN", "starting_structure": "a guess, made by putting other elements into another crystal's structure, and relaxing or resizing it with learned potentials"}, "values": {"sites": {"Sr1": {"Vzz_1e21_V_per_m2": 8.73, "asymmetry": 0.65, "isotope": "87Sr", "quadrupole_coupling_size_MHz": 64.4, "highest_NQR_line_MHz": 10.4}, "Sr2": {"Vzz_1e21_V_per_m2": 11.6, "asymmetry": 0.29, "isotope": "87Sr", "quadrupole_coupling_size_MHz": 85.6, "highest_NQR_line_MHz": 14.2}, "Ir1": {"Vzz_1e21_V_per_m2": 6.99, "asymmetry": 0.85, "Vzz_axis": "at 51° to its shortest bond (to O)", "isotope": "191Ir", "quadrupole_coupling_size_MHz": 138, "highest_NQR_line_MHz": 76.8}, "Ir2": {"Vzz_1e21_V_per_m2": 29.5, "asymmetry": 0.54, "Vzz_axis": "along b", "isotope": "191Ir", "quadrupole_coupling_size_MHz": 582, "highest_NQR_line_MHz": 305}, "O1": {"Vzz_1e21_V_per_m2": 8.37, "asymmetry": 0.3, "isotope": "17O", "quadrupole_coupling_size_MHz": 5.18, "highest_NQR_line_MHz": 1.53}, "O2": {"Vzz_1e21_V_per_m2": 6.68, "asymmetry": 0.0, "isotope": "17O", "quadrupole_coupling_size_MHz": 4.13, "highest_NQR_line_MHz": 1.24}, "O3": {"Vzz_1e21_V_per_m2": 10.1, "asymmetry": 0.15, "isotope": "17O", "quadrupole_coupling_size_MHz": 6.28, "highest_NQR_line_MHz": 1.88}}}, "ground_state": {"method": "r²SCAN", "program": "dft", "energy_above_hull_meV_per_atom": 0, "magnetic_order": "ferrimagnetic"}, "notes_on_the_results": {"notes": ["By Löwdin's projections in the DFT code, Ir1's d orbitals hold 6.70 electrons, and dxy + dx²−y² − (dxz + dyz)/2 − dz² is +0.13, with z along the axis of Vzz; Ir2's d orbitals hold 6.82 electrons, and dxy + dx²−y² − (dxz + dyz)/2 − dz² is +0.34, with z along the axis of Vzz. These counts move charge from anions to cations, so they compare only between sites with like neighbours, and to about 0.03 electron. A positive imbalance makes Vzz more positive, but uneven p orbitals, which aren't counted, often outweigh it.", "The gradient at Ir1 and Ir2 is less sure than the known error says.", "At Sr1, Sr2, O1, O2 and O3, a coarser mesh of k-points may change the gradient by up to a quarter, or by 0.04 × 10²¹ V/m² where it is small.", "Where the asymmetry is near 1, Vzz's sign and axis say little.", "The remaining notes are on the crystal's structure and ground state.", "Learned potentials relaxed some other structures of this formula and put them higher, and DFT didn't calculate them, so one may still be lower.", "By the formula's charges, its Ir has four 5d electrons, and in an octahedron spin–orbit coupling usually leaves such an ion with no moment (J = 0). So the real crystal may well have no moments on Ir, and no order of them. In our tests K₂OsBr₆ and Ba₂YIrO₆ kept their moments even with the coupling, though both are really non-magnetic (Warzanowski et al., doi:10.1103/PhysRevB.108.125120, 2023; and Hammerath et al., arXiv:1707.06027, 2017)."]}, "run_times": {"this_property": ["r²SCAN single point with electric field gradients (22 atoms, 9×9×9 k-mesh, spin-polarised): 2.4 min on 16 vCPUs (Intel Xeon).", "r²SCAN single point with electric field gradients on a coarser k-mesh as a check (22 atoms, 7×7×7 k-mesh, spin-polarised): 73 s on 16 vCPUs (Intel Xeon).", "r²SCAN single point (22 atoms, 384 k-points, spin-polarised): 59 s on 16 vCPUs (AMD EPYC).", "Together these used 74 vCPU-minutes."]}}